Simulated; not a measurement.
{"formula": "YbGe2VO7", "space_group": "P1", "property": "relaxed structure and formation energy", "method": {"name": "r²SCAN+U (U = 1 eV on V)", "program": "dft", "known_error": "On oxides and halides with a U in our tests, it missed measured formation enthalpies by 0.03 eV per atom and volumes by 1% on average."}, "notes": ["The values with spin–orbit coupling rest on a further run, with no atom moved and the spins started along c. All the others leave it out.", "The hull is built from a list of measured and predicted phases of these elements, in the same method. Most of those were relaxed by a learned potential and then loosely by DFT, which in a few left the potential's cell as it was.", "The energies of the metals with a U, and of O₂, F₂ and Cl₂, each have a shift that is fitted to measured formation enthalpies.", "A label such as Ge1 counts that element's sites, in the structure's order.", "Our list of phases has no other structure of this formula, so none was compared.", "r²SCAN binds trivalent Yb too weakly, by about 0.6 eV for each Yb atom beyond its usual error, and divalent YbCl₂ by 0.4, in our tests against measurement. It also puts Yb's filled 4f levels too high, which narrows the gap of a compound of divalent Yb or closes it.", "Its gap is called direct or indirect in the zone of the magnetic cell, which is twice as large as the crystal's primitive cell and folds its bands.", "Beside the open 4f shell of trivalent Ce, Eu or Yb, the gap in r²SCAN+U usually opens at the 4f levels, and was 4 to 8 times too narrow in our tests on five oxides.", "r²SCAN+U can choose the wrong magnetic order, or give one to a crystal that really has none.", "With a U, an order of the d orbitals can distort a crystal far more than it really does."], "caution": "Some of these results are doubtful; see the notes after them.", "structure": {"cell": {"a": 4.82, "b": 5.439, "c": 5.451, "alpha": 104.12, "beta": 98.05, "gamma": 95.02}, "sites": [["Yb", "1a", 0, 0, 0], ["Ge", "1a", 0.384, 0.9513, 0.525], ["Ge", "1a", 0.55, 0.5021, 0.067], ["V", "1a", 0.959, 0.3986, 0.6195], ["O", "1a", 0.1695, 0.1571, 0.4104], ["O", "1a", 0.1973, 0.7555, 0.671], ["O", "1a", 0.2366, 0.3159, 0.8995], ["O", "1a", 0.4353, 0.7957, 0.2096], ["O", "1a", 0.7114, 0.1012, 0.6972], ["O", "1a", 0.7395, 0.3565, 0.2734], ["O", "1a", 0.7723, 0.6075, 0.8728]], "relaxed_in": "r²SCAN+U (U = 1 eV on V)", "before_relaxation": {"source": "a calculated one from the Alexandria database", "space_group": "C2", "cell": {"a": 6.812, "b": 8.515, "c": 4.781, "beta": 99.53}, "sites": [["Yb", "2a", 0, 0, 0], ["Ge", "4c", 0.2253, 0.2764, 0.4246], ["V", "2a", 0, 0.6024, 0], ["O", "2b", 0, 0.1871, 0.5], ["O", "4c", 0.1081, 0.7868, 0.2562], ["O", "4c", 0.1862, 0.4509, 0.2287], ["O", "4c", 0.2131, 0.6209, 0.7974]]}}, "values": {"formation_energy_eV_per_atom": -2.44, "energy_above_hull_meV_per_atom": 38, "band_gap_eV": 0.09, "gap_is_direct": false, "least_direct_gap_eV": 0.11, "density_g_per_cm3": 5.87, "volume_Å3_per_atom": 12.38, "magnetic_order": "antiferromagnetic", "kind_of_order_is_decided_in_this_method": true, "net_moment_μB_per_formula_unit": 0.0, "formation_energy_with_spin_orbit_eV_per_atom": -2.449, "band_gap_with_spin_orbit_eV": 0.08, "dimensions_of_bonding": 3, "is_polar": true, "nearest_neighbours_Å": {"Ge–O": 1.73, "V–O": 1.94, "Yb–O": 2.2}, "neighbours": {"Yb": "7 O (5 at 2.20 to 2.33 and 2 at 2.66 to 2.70 Å) [1 more O at 3.30 Å]", "Ge1 and Ge2": "4 O at 1.73 to 1.78 Å [GeO₄ tetrahedron, angles 92 to 116°]", "V": "6 O at 1.94 to 2.10 Å [VO₆ octahedron, angles 79 to 109°]", "O1, O2, O3, O5 and O7": "1 Ge at 1.74 to 1.76 Å, 1 V at 1.94 to 2.10 Å and 1 Yb at 2.20 to 2.33 Å", "O4": "2 Ge at 1.77 and 1.78 Å (135° apart) and 1 Yb at 2.70 Å", "O6": "1 Ge at 1.73 Å, 1 V at 1.98 Å (Ge–O–V 146°) and 1 Yb at 2.66 Å"}, "shortest_distances_of_other_pairs_Å": {"Yb–Ge": 3.26, "Ge–Ge": 3.28, "Ge–V": 3.31, "Yb–V": 3.35}, "lowest_mixture_of_other_formulas": [{"formula": "Yb2Ge2O7", "space_group": "Fd-3m", "share_of_atoms": 0.5, "formation_energy_eV_per_atom": -2.767, "structure_is_from": "the Materials Project"}, {"formula": "GeO2", "space_group": "P4_2/mnm", "share_of_atoms": 0.273, "formation_energy_eV_per_atom": -1.917, "structure_is_from": "the Materials Project"}, {"formula": "V2O3", "space_group": "C2/c", "share_of_atoms": 0.227, "formation_energy_eV_per_atom": -2.517, "structure_is_from": "the Materials Project"}], "energy_above_that_mixture_meV_per_atom": 38}, "notes_on_the_results": {"notes": ["DFT reaches this structure both by itself and after a learned potential has taken the relaxation's first steps. No distortion of lower symmetry was looked for, except any that an order of spins or orbitals brings, so the crystal may be unstable against one.", "The crystal's relaxation began in space group C2 with 11 atoms in the primitive cell, and didn't keep that symmetry.", "Through its 7 O, Yb shares edges with 1 Ge and 3 V, and corners with 6 Ge. Through its 4 O, Ge1 shares an edge with 1 Yb, and corners with 2 Yb, 1 Ge (Ge–O–Ge 135°) and 3 V. Through its 4 O, Ge2 shares corners with 4 Yb, 1 Ge (Ge–O–Ge 135°) and 3 V. Through its 6 O, V shares edges with 3 Yb, and corners with 6 Ge.", "The formation energy is relative to fcc Yb, diamond Ge, V's fitted energy and O₂'s fitted energy.", "Against the structure on which the magnetic orders were first compared, the lowest one's relaxation strains the crystal by up to 1.9% and shifts atoms by up to 0.17 Å.", "Occupations of the d shells' natural orbitals, out of 1 for each spin, with U = 1 eV on V: V, majority 0.98, 0.86, 0.28, 0.21, 0.15 and minority 0.23, 0.19, 0.11, 0.08, 0.07.", "The electrons with a U may settle in several states, and this is the lowest that a search found in this cell. The orbitals with a U have less symmetry than the starting structure, and the atoms were free to follow.", "Spin–orbit coupling changes the gap by at most a third, and on average narrows the direct gaps by under a third of the least one, so the bands are taken not to be inverted by it."]}, "run_times": {"relaxation_and_ground_state": ["The learned potential PET-OMat, first guess at the structure, which DFT may not use (11 atoms): 10 s on 4 vCPUs (AMD EPYC).", "r²SCAN+U single point, 15 runs: from 2.0 min (11 atoms, 144 k-points, light settings) to 15 min (22 atoms, 24 k-points, spin-polarised, light settings) on 4 vCPUs (Intel Xeon), summing to 1.8 h.", "r²SCAN+U single point, 35 runs (spin-polarised): from 63 s (11 atoms, 150 k-points, light settings) to 28 min (22 atoms, 80 k-points, light settings) on 16 vCPUs (Intel Xeon), summing to 5.3 h.", "r²SCAN+U single point, 6 runs (spin-polarised): from 9.8 min (11 atoms, 693 k-points) to 25 min (22 atoms, 320 k-points) on 32 vCPUs (Intel Xeon), summing to 94 min.", "r²SCAN+U search for the lowest filling of the orbitals, 4 runs (spin-polarised, light settings): from 66 s (11 atoms, 18 k-points) to 7.5 min (22 atoms, 12 k-points) on 4 vCPUs (Intel Xeon), summing to 15 min.", "r²SCAN+U relaxation, 4 runs (spin-polarised): from 7.9 min (11 atoms, 120 k-points, 7 steps) to 28 min (22 atoms, 144 k-points, 12 steps) on 16 vCPUs (Intel Xeon), summing to 60 min.", "r²SCAN+U relaxation, 9 runs (spin-polarised): from 18 min (22 atoms, 80 k-points, 9 steps) to 75 min (22 atoms, 144 k-points, 13 steps) on 32 vCPUs (Intel Xeon), summing to 5.5 h.", "r²SCAN+U relaxation, with its SCF unconverged, 9 runs (spin-polarised): from 91 s (11 atoms, 120 k-points) to 28 min (22 atoms, 320 k-points) on 16 vCPUs (Intel Xeon), summing to 65 min.", "r²SCAN+U single point, with its SCF unconverged, 3 runs (spin-polarised): from 13 min (11 atoms, 768 k-points) to 24 min (22 atoms, 320 k-points) on 16 vCPUs (Intel Xeon), summing to 55 min.", "r²SCAN+U single point, with its SCF unconverged (11 atoms, 75 k-points, spin-polarised): 4.0 min on 4 vCPUs (Intel Xeon).", "r²SCAN+U single point with band energies, with its SCF unconverged, 2 runs (22 atoms, 320 k-points, spin-polarised): 13 min (bands at 45 k-points) and 13 min (bands at 455 k-points) on 16 vCPUs (Intel Xeon).", "r²SCAN+U single point with band energies, 2 runs (22 atoms, 320 k-points, spin-polarised): 20 min (bands at 45 k-points) and 24 min (bands at 455 k-points) on 32 vCPUs (Intel Xeon).", "r²SCAN+U single point with band energies (22 atoms, 120 k-points, bands at 16 k-points, spin-polarised): 6.0 min on 16 vCPUs (AMD EPYC).", "r²SCAN+U+SOC single point with band energies, with its SCF unconverged (22 atoms, 120 k-points, bands at 16 k-points): 20 min on 16 vCPUs (AMD EPYC).", "r²SCAN+U+SOC single point with band energies (22 atoms, 120 k-points, bands at 16 k-points): 2.6 h on 32 vCPUs (Intel Xeon).", "r²SCAN+U+SOC single point with band energies (22 atoms, 120 k-points, with a search for the band edges over many further k-points): 77 min on 16 vCPUs (Intel Xeon).", "Together these used 509 vCPU-hours."]}}